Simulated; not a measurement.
{"formula": "ScInS2", "space_group": "R3m", "property": "phonon spectrum", "method": {"name": "harmonic phonons by finite displacements in r²SCAN", "program": "Our DFT code for the forces and phonopy 4.13 for the interpolation, with our own scripts for the force constants and sums", "known_error": "In our tests of r²SCAN, 11 of 136 crystals with a measured structure had an imaginary mode, and in 7 crystals whose lowest mode was at 20i to 73i cm⁻¹, VASP's lay within 9 cm⁻¹ of it."}, "notes": ["The force constants are from frozen waves at 8 distinct wavevectors, on a superlattice that is at least 14 Å across.", "The LO–TO splitting is from Born charges and ε∞ found by perturbation theory in our DFT code with r²SCAN.", "The optical frequencies at Γ are without the shift of the longitudinal modes.", "The zone's boundary is listed only where a wave doubles the cell.", "The dispersion's lines are in the reciprocal axes of the conventional cell, and run from Γ up to the wave that doubles the primitive cell. A point with * is interpolated, which is least sure for the lowest branches, and can make a real mode imaginary. At ζ = 0 the longitudinal modes have their shift for that direction. A mode with * that lies below the lowest calculated one may be the interpolation's own error.", "A negative frequency is an imaginary one.", "Wavevectors q are in the reciprocal axes of the conventional cell."], "caution": "Some of these results are doubtful; see the notes after them.", "structure": {"cell": {"a": 3.733, "c": 22.582}, "sites": [["Sc", "3a", 0, 0, 0], ["In", "3a", 0, 0, 0.1703], ["S", "3a", 0, 0, 0.396], ["S", "3a", 0, 0, 0.6016]], "relaxed_in": "r²SCAN", "starting_structure": "a calculated one from the Alexandria database"}, "values": {"has_imaginary_modes": true, "most_imaginary_frequency_cm-1": -38, "most_imaginary_at": "q = (1/4, 1/4, 0)", "highest_frequency_cm-1": 369, "optical_frequencies_at_gamma_cm-1": [39, 39, 50, 205, 205, 223, 223, 286, 314], "highest_longitudinal_frequency_at_gamma_cm-1": 369, "frequencies_at_zone_boundary_cm-1": {"q = (0, 1/2, 1)": [-35, 41, 61, 135, 135, 190, 204, 210, 222, 260, 282, 305], "q = (1/2, 0, 1/2)": [-35, 41, 54, 129, 138, 197, 198, 215, 225, 251, 287, 291], "q = (0, 0, 3/2)": [23, 23, 47, 47, 97, 114, 203, 203, 226, 226, 289, 369]}, "dispersion_cm-1": {"(ζ, 0, 0)": {"ζ = 0": [0, 0, 0, 39, 50, 55, 205, 209, 223, 285, 314, 328], "ζ = 3/8*": [-32, 39, 59, 123, 129, 190, 205, 223, 224, 247, 264, 316], "ζ = 3/4": [32, 35, 48, 99, 100, 149, 203, 227, 231, 251, 274, 322], "ζ = 9/8*": [29, 37, 60, 64, 91, 98, 205, 219, 226, 251, 297, 336], "ζ = 3/2": [-35, 41, 61, 135, 135, 190, 204, 210, 222, 260, 282, 305]}, "(ζ, ζ, 0)": {"ζ = 0": [0, 0, 0, 39, 50, 55, 205, 209, 223, 285, 314, 328], "ζ = 1/6*": [-27, 39, 55, 115, 115, 161, 211, 218, 239, 253, 270, 315], "ζ = 1/4": [-38, 47, 58, 131, 163, 193, 211, 225, 241, 254, 264, 291], "ζ = 1/3*": [-41, 50, 59, 136, 184, 202, 208, 221, 234, 263, 272, 278], "ζ = 1/2": [-35, 41, 61, 135, 135, 190, 204, 210, 222, 260, 282, 305]}, "(0, 0, ζ)": {"ζ = 0": [0, 0, 0, 39, 39, 154, 205, 205, 223, 223, 286, 369], "ζ = 3/8*": [10, 10, 29, 40, 40, 151, 205, 205, 223, 223, 287, 369], "ζ = 3/4*": [18, 18, 42, 42, 57, 141, 204, 204, 224, 224, 288, 369], "ζ = 9/8*": [22, 22, 46, 46, 82, 127, 203, 203, 225, 225, 289, 369], "ζ = 3/2": [23, 23, 47, 47, 97, 114, 203, 203, 226, 226, 289, 369]}}, "density_of_states": {"bin_width_cm-1": 20, "percent_of_modes": [1, 5, 13, 1, 3, 4, 7, 2, 2, 5, 13, 9, 10, 7, 5, 4, 1, 0, 0], "percent_imaginary": 6.1}, "mean_frequency_cm-1": null, "zero_point_energy_meV_per_atom": null, "vibrational_entropy_J_per_K_mol_atoms": null, "isochoric_heat_capacity_J_per_K_mol_atoms": null}, "ground_state": {"method": "r²SCAN", "program": "our DFT code", "energy_above_hull_meV_per_atom": 57, "magnetic_order": "none"}, "notes_on_the_results": {"notes": ["There are imaginary modes at 5 of the 8 wavevectors that were calculated. The lowest calculated mode is 38i cm⁻¹ at q = (1/4, 1/4, 0). It has 97% of its kinetic energy on In, and moves the atoms mostly along c. In moves furthest. So the crystal would distort at 0 K, unless zero-point motion prevents it. Heat can make such a structure stable, which harmonic phonons can't show.", "The sums over the modes don't count as values, since they need every mode to be real. With every imaginary mode, which is 6.1% of all, taken as a real one of the same size, the sums over the zone give a mean frequency of 169 cm⁻¹, a zero-point energy of 31.5 meV per atom, and at 298 K an entropy of 36.9 and a heat capacity of 23.3 J/(K·mol of atoms).", "The remaining notes are on the crystal's structure and ground state.", "Another structure of this formula, one built by analogy with a form of TlScS₂, in space group P6_3/mmc, lies 15 meV per atom below the crystal.", "At its size, the gap in r²SCAN is typically 20 to 40% too narrow, by our tests, and can be under half the real one."]}, "run_times": {"this_property": ["Our DFT code, r²SCAN single point, 9 runs (4 atoms, 800 k-points): 16 to 40 s each on 4 vCPUs (AMD EPYC), summing to 4.7 min.", "Our DFT code, r²SCAN single point, 48 runs: from 16 s (8 atoms, 400 k-points) to 63 s (16 atoms, 200 k-points) on 16 vCPUs, summing to 23 min.", "Our DFT code, r²SCAN DFPT permittivity and Born charges with their ground state (4 atoms, 196 k-points, 784-point k-mesh for the density and further k-points of its own for the field's response): 59 s on 4 vCPUs (AMD EPYC).", "phonopy, phonon spectrum and thermal properties from given force constants (4 atoms): 2 s on 4 vCPUs (AMD EPYC).", "phonopy, phonon density of states from given force constants (4 atoms): 2 s on 4 vCPUs (AMD EPYC).", "phonopy, phonon dispersion from given force constants (4 atoms): 2 s on 4 vCPUs (AMD EPYC).", "Together these used 6.6 vCPU-hours."]}}